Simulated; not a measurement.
{"formula": "Ag2MgGeS4", "space_group": "I-4", "property": "point defect", "of": {"defect": "Tb on Ag's site", "site": ["Ag", "2c", 0, 0.5, 0.25]}, "method": {"name": "HSE06 supercell at one k-point, with the atoms held where r²SCAN left them after a search in PBEsol, and corrected for its size, with the 4f electrons of Tb held in the core, as many as Tb³⁺ has", "program": "VASP 6.6.1, with our DFT code for the band gap and the permittivities, and pydefect 0.10.1 for the correction", "known_error": "This sort of defect wasn't checked systematically, but donors' levels deeper than 0.1 eV were 0.3 eV from measured ones on average, and anion vacancies' 0.5 eV; any level at which the 4f shell of Tb gains or loses an electron is missing, and so is any charge that needs one."}, "notes": ["Only the nearest neighbours are listed, so longer bonds may be left out.", "The remaining notes are on the crystal's structure and ground state.", "r²SCAN puts Cu's and Ag's filled d levels too high, so such a compound's gap is typically 0.6 to 1.1 eV too narrow, and can close."], "caution": "Some of these results are doubtful; see the notes after them.", "values": {"host_band_gap_eV": 2.43, "stable_charges": [2, 0], "further_charges_may_be_stable": true, "transition_levels": [{"charges": "+2/0", "above_valence_band_eV": 1.73, "below_conduction_band_eV": 0.7}]}, "structure": {"cell": {"a": 5.754, "c": 10.812}, "sites": [["Ag", "2a", 0, 0, 0], ["Ag", "2c", 0, 0.5, 0.25], ["Mg", "2b", 0, 0, 0.5], ["Ge", "2d", 0, 0.5, 0.75], ["S", "8g", 0.217, 0.2689, 0.6314]], "relaxed_in": "r²SCAN", "starting_structure": "a calculated one, made by putting other elements into a structure from the Materials Project or the Crystallography Open Database and relaxing it with the learned potential PET-OMat"}, "ground_state": {"method": "r²SCAN", "program": "our DFT code", "energy_above_hull_meV_per_atom": 3, "magnetic_order": "none"}, "notes_on_the_results": {"notes": ["Charges from +2 to 0 were calculated, in a supercell of 48 atoms whose images lie 10.6 Å apart. There, at one mean-value k-point, away from Γ, VASP relaxed 13 defect structures with PBEsol, and then, with r²SCAN, the best at each charge that the defect held. A relaxation stops, often at its first step in the second functional, once it is predicted to gain under 4 meV more in the first or 8 meV in the second, and that gain is counted. One that runs out of steps may have up to 50 meV left. The size correction (after Kumagai and Oba) uses a static permittivity of 7.9 to 8.3 by axis. Of two sites it is on the one that is lowest at a charge of +2, by 0.13 eV in PBEsol. Its other charges were started only there, and on another site its levels may differ.", "VASP then ran HSE06 on four of the defect's structures and on the perfect cell, with the atoms held. Those are the states that were stable in r²SCAN or might become so, and the hybrid hasn't tested any other charge. The valence-band top is the perfect cell's highest level, moved by r²SCAN's step from its k-point to the true top, and the gap of 2.4 eV is HSE06's by our DFT code.", "As the Fermi level rises through the gap, the defect's charge goes from +2 to 0. (+2/0) lies 1.73 eV above the valence-band top and 0.70 eV below the conduction-band bottom. It takes more than one electron at once, but there the charge +1 lies 0.09 eV higher, so near that a negative U isn't shown. No negative state was found to be stable in the gap.", "Counting from the valence-band top, the study from r²SCAN's energies, in the same gap, has (+2/+1) at 1.51 eV; (+1/0) unsettled at 1.76 eV. That study's energy at a charge of +1 isn't plain r²SCAN's, whose self-interaction tends to spread a carrier. The trapped electron's energy is taken from its orbital, as calculated in the same structure without that carrier. Not all of that study's levels are settled.", "At a charge of +2, it has 4 S at 2.63 Å, where Ag had 4 S at 2.59 Å. At a charge of 0, it has 4 S at 2.44 to 2.66 Å, where Ag had 4 S at 2.59 Å, and lies 0.7 Å off the site, and one S atom has moved 1.0 Å towards the defect's site.", "With self-interaction taken out, the study in r²SCAN traps an electron 0.92 eV from the conduction-band bottom, at a charge of +1. Methods can differ by half an eV or more on such a carrier, even on one structure.", "The 4f electrons of Tb are held in the core, so any band edge, level or trapping that they would bring is left out. No run was made at a negative charge, since the search stops where PBEsol shows no level of the defect's own for more electrons, so such a state isn't ruled out.", "HSE06 often makes so wide a gap too narrow, by a few tenths of an eV or, in the widest, by over 2 eV, so levels may lie further from one edge or both than is given, and one just inside the true gap may be missed."]}, "run_times": {"this_property": ["Our DFT code, r²SCAN single point (8 atoms, 4×4×4 k-mesh): 7 s on 4 vCPUs (AMD EPYC).", "Our DFT code, HSE06 single point with band energies (8 atoms, 4×4×4 k-mesh, bands at 1 k-point): 36 s on 16 vCPUs (AMD EPYC).", "Our DFT code, r²SCAN single point with band energies (8 atoms, 5×5×5 k-mesh, bands at 4 k-points): 7 s on 4 vCPUs (AMD EPYC).", "Our DFT code, r²SCAN DFPT Γ-point phonons, permittivity and Born charges with their ground state (8 atoms, 75 k-points, further k-points of its own for the field's response): 33 s on 16 vCPUs (AMD EPYC).", "pydefect, finite-size charge corrections, 17 runs: 2 to 4 s each on 4 vCPUs, summing to 37 s.", "Its runs, timed or not, include those on the perfect crystal, and the semilocal search for the defect's structures."]}}